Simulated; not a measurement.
{"formula": "PtSbAs", "space_group": "P2_1/c", "property": "Bader charges", "method": {"name": "r²SCAN, with Bader's analysis of the density", "program": "our DFT code", "known_error": "In our tests on over 100 crystals, our DFT code's and VASP's mean charges of an element differed by 0.01 e in the median, and by about 0.3 e at most, in perchlorates, where our DFT code's match a calculation with all the electrons."}, "notes": ["A Bader charge is not an oxidation state: in a salt it's usually smaller, and in an alloy it also counts how the atoms share the space.", "Our own script averages the atoms' charges, and gives any maximum of the density on a bond between two like atoms of a non-metal or metalloid to those atoms.", "Electrons between the atoms, as in an electride, count as an atom's unless the density has a maximum there.", "The values leave out spin–orbit coupling."], "caution": "The crystal's structure or ground state is in some doubt; see the notes after the results.", "values": {"mean_charges_e": {"Pt": -0.63, "Sb": 0.61, "As": 0.02}, "mean_basin_volumes_Å3": {"Pt": 21.4, "Sb": 22.4, "As": 19.8}}, "structure": {"cell": {"a": 6.461, "b": 6.27, "c": 6.468, "beta": 103.78}, "sites": [["Pt", "4e", 0.2386, 0.0091, 0.2455], ["Sb", "4e", 0.3496, 0.6225, 0.1494], ["As", "4e", 0.1411, 0.1281, 0.8587]], "relaxed_in": "r²SCAN", "starting_structure": "a calculated one from the Alexandria database"}, "ground_state": {"method": "r²SCAN", "program": "our DFT code", "energy_above_hull_meV_per_atom": 42, "magnetic_order": "none"}, "notes_on_the_results": {"notes": ["The remaining notes are on the crystal's structure and ground state.", "Another structure of this formula, one built by analogy with a form of PtBiSb, in space group P2_13, lies 24 meV per atom below the crystal."]}, "run_times": {"this_property": ["Our DFT code, r²SCAN single point with Bader charges (12 atoms, 360 k-points): 18 s on 16 vCPUs (Intel Xeon)."]}}